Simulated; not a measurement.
{"formula": "Cs2LiRuBr6", "space_group": "P-3m1", "property": "magnetic ground state among collinear orders", "method": {"name": "r²SCAN+rVV10", "program": "dft", "known_error": "On insulators without a U in our tests, it told rightly whether a magnet has a net moment or is an antiferromagnet in 124 of 135, missed measured ordered moments by 0.4 μB on average, and gave an order to 9 of 22 that really have none. Its competing phases and elements may have used any of our builds. Put on one zero, their energies agreed within 0.13 meV per atom in nine of ten, but about one magnetic run in fifty ended in another state."}, "notes": ["The moments are spins alone, and a site's is that within a sphere whose radius is about 0.4 of its atom's shortest bond. That holds only a third to three quarters of a 4d or 5d ion's spin.", "Without a U, the gap in r²SCAN+rVV10 of a compound with moments on an open d shell can be several times too narrow."], "caution": "Some of these results are doubtful; see the notes after them.", "structure": {"cell": {"a": 7.448, "c": 6.297}, "sites": [["Cs", "2d", "1/3", "2/3", 0.25], ["Li", "1a", 0, 0, 0], ["Ru", "1b", 0, 0, 0.5], ["Br", "6i", 0.1602, 0.8398, 0.7317]], "relaxed_in": "r²SCAN+rVV10", "starting_structure": "a calculated one, made by putting other elements into a structure from the Materials Project or the Crystallography Open Database and relaxing it with the learned potential PET-OMat"}, "values": {"magnetic_order": "antiferromagnetic", "kind_of_order_is_decided_in_this_method": false, "net_moment_μB_per_formula_unit": 0.0, "site_moments_μB": {"Ru": [0.78, -0.78]}, "list_of_orders_from_another_structure_or_filling": [{"order": "the ground state's order (spins opposed in all of the Ru–Ru pairs at 6.27 Å and 2/3 at 7.43 Å)", "energy_meV_per_magnetic_atom": -130}, {"order": "spins opposed in none of the Ru–Ru pairs at 6.27 Å and 2/3 at 7.43 Å", "energy_meV_per_magnetic_atom": -129}, {"order": "spins opposed in all of the Ru–Ru pairs at 6.27 Å and none at 7.43 Å", "energy_meV_per_magnetic_atom": -5.7}, {"order": "parallel spins", "energy_meV_per_magnetic_atom": 0}]}, "ground_state": {"method": "r²SCAN+rVV10", "program": "dft", "energy_above_hull_meV_per_atom": 0}, "notes_on_the_results": {"notes": ["By their coarse meshes of k-points, the list's energies can be several meV off.", "The magnetic order is undecided, since the lowest states are too close to rank with confidence. One of them has a net moment of 1.0 μB per formula unit, and the values are for another. Spins are opposed in all of the Ru–Ru pairs at 6.30 Å and in 2/3 at 7.45 Å. The spins form alternating (011) layers, 4.5 Å apart. With its spins parallel, the net moment is 1.00 μB per formula unit, which counts the spin outside the spheres too.", "This is the lowest state found from seven collinear starts. The list's distances and energies, per Ru, are from rougher runs with fewer k-points, on the structure to which parallel spins first relaxed. With the two compared states relaxed and with the full k-points, this state lies 0.4 meV per Ru below parallel spins. The list leaves out the state without moments, which lies at +138. In the list, the states at −5.7 and 0 are metals.", "Parallel spins gain 135 meV per Ru on leaving the crystal's symmetry, under which the electrons share a degenerate level's orbitals equally. That comes from filling some of those orbitals rather than others, together with the distortion, and mostly from the filling if the atoms hardly move. The comparison of the orders allows for it.", "In its magnetic order, a distortion shifts atoms by up to 0.02 Å, which is averaged out in the structure that is given.", "The list is from before parallel spins gained 135 meV per Ru, so its differences hold much of that gain, and aren't couplings of the spins.", "The ground state leaves out spin–orbit coupling, which is strong on Ru, and can change or remove the moments, and with them the order and any gap."]}}